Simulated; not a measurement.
{"material": "amorphous ScTaO₄ on SiGe", "family": "amorphous insulators on silicon, germanium and other cubic channels", "design": {"channel": "SiGe", "host": "Ta", "guest": "Sc", "share": 0.5, "nitrogen": 0}, "what": "one cell of amorphous ScTaO₄", "formula": "Sc17Ta17O68", "method": "Quenched from the melt with the learned potential PET-MAD, which also gave the vibrations, and relaxed with its cell in r²SCAN (our DFT code). The gap with vibrations is from one snapshot, so its difference from the gap at rest is noisy. A gap is at Γ. It passes over one filled level for every 20 anions, and up to as many empty ones that are spread over fewer than ten atoms. The optical permittivity is from r²SCAN in VASP.", "check_against_measurements": {"summary": "This method failed its check, against internal photoemission from one group on 12 channels and photoemission from seven groups on silicon. Between channels, a change in the insulator's conduction edge over the channel's valence edge was 0.68 eV off (root mean square), where 0.5 was allowed and predicting no change gives 0.70. A change of insulator was 0.69 eV off for electrons, against 0.64, and 0.87 for holes, against 0.92. Without silica, both were about twice as far off as predicting no change. Against internal photoemission, the conduction edges of insulators other than silica lay 0.5 eV too low on silicon, on average, and 0.5 eV too high on germanium. Barriers for holes were 0.7 eV too high on average, and Al₂O₃'s and HfO₂'s on silicon 0.9 to 2.3 eV too high. Nine of the alloy channels weren't compared, SiGe among them. The channel's gap, which the barrier for electrons subtracts, is unchecked, as are the density, the permittivity and the bonds.", "properties": {}}, "caveats": ["By our own rule, a cell is partly crystallised if its cations' strongest Bragg peak is over half a perfect crystal's. Glassy ones have 0.15 to 0.4 of it, and some lie between.", "The hybrid's gaps of these glasses can miss those of real films by about 2 eV either way. Silica's is 9.9 eV against a measured 8.9 (Afanas'ev and Stesmans, 2000)."], "quench_ps": 13.8, "partly_crystallised": false, "density_g_cm3": 5.694, "optical_permittivity_zz": 3.919, "gap_ev": {"r2scan": 4.282, "hse06": 5.379, "dielectric_dependent_pbe0": 6.195, "dielectric_dependent_pbe0_with_vibrations": 5.882}, "cations": {"Sc": {"anions_around": 5.824, "median_bond_angstrom": 2.103}, "Ta": {"anions_around": 5.588, "median_bond_angstrom": 1.968}}, "largest_force_left_ev_angstrom": 0.045, "structure_from_learned_potential": {"lattice_angstrom": [[11.319, 0.0, 0.0], [0.0, 11.319, 0.0], [0.0, 0.0, 11.319]], "sites_fractional": [["O", 0.5341, 0.5241, 0.3771], ["Sc", 0.4126, 0.1733, 0.9457], ["Sc", 0.5116, 0.7393, 0.0547], ["Sc", 0.0324, 0.4729, 0.2362], ["O", 0.3118, 0.4008, 0.2632], ["O", 0.2897, 0.8775, 0.4503], ["O", 0.8107, 0.9294, 0.6933], ["Sc", 0.2759, 0.2999, 0.4155], ["Sc", 0.6867, 0.8891, 0.5543], ["Ta", 0.2962, 0.9511, 0.0785], ["O", 0.7707, 0.3159, 0.9811], ["O", 0.9146, 0.5967, 0.5984], ["Sc", 0.0434, 0.1721, 0.231], ["Ta", 0.7405, 0.8669, 0.8473], ["O", 0.2877, 0.194, 0.5712], ["O", 0.2457, 0.9214, 0.2396], ["O", 0.7542, 0.9393, 0.2125], ["O", 0.6029, 0.5036, 0.9536], ["Ta", 0.4418, 0.8897, 0.7987], ["O", 0.8382, 0.4662, 0.7901], ["Ta", 0.0802, 0.1169, 0.9223], ["Sc", 0.7806, 0.2158, 0.5709], ["O", 0.4166, 0.332, 0.0526], ["O", 0.4666, 0.749, 0.8763], ["O", 0.8984, 0.8127, 0.8875], ["O", 0.4052, 0.9794, 0.9383], ["O", 0.7089, 0.7143, 0.7945], ["O", 0.1629, 0.971, 0.9899], ["O", 0.497, 0.0596, 0.2748], ["Sc", 0.7788, 0.7635, 0.1606], ["O", 0.8085, 0.6226, 0.0299], ["O", 0.0946, 0.3302, 0.1602], ["Ta", 0.6139, 0.0127, 0.1525], ["O", 0.5617, 0.2351, 0.5849], ["O", 0.7767, 0.2203, 0.742], ["O", 0.3271, 0.862, 0.6896], ["O", 0.4525, 0.0421, 0.4831], ["Sc", 0.6366, 0.6774, 0.3706], ["O", 0.4109, 0.5768, 0.0862], ["O", 0.7337, 0.7095, 0.5386], ["O", 0.3427, 0.1093, 0.1069], ["O", 0.1419, 0.5862, 0.1539], ["Ta", 0.987, 0.4209, 0.8279], ["O", 0.5558, 0.2043, 0.8289], ["O", 0.8936, 0.3521, 0.544], ["O", 0.6842, 0.3084, 0.4283], ["Sc", 0.7544, 0.5895, 0.6839], ["O", 0.2208, 0.1976, 0.9418], ["O", 0.3974, 0.3917, 0.568], ["Sc", 0.4641, 0.4543, 0.2078], ["O", 0.1185, 0.99, 0.5283], ["O", 0.4685, 0.2851, 0.3728], ["Ta", 0.5471, 0.4072, 0.4986], ["O", 0.845, 0.8891, 0.459], ["O", 0.5956, 0.1205, 0.0312], ["O", 0.0156, 0.0053, 0.3038], ["O", 0.6308, 0.4861, 0.6129], ["O", 0.6647, 0.8546, 0.0064], ["O", 0.8986, 0.2092, 0.3169], ["Sc", 0.84, 0.0371, 0.3558], ["O", 0.8631, 0.4383, 0.181], ["O", 0.5956, 0.9129, 0.733], ["O", 0.1301, 0.7225, 0.9452], ["O", 0.487, 0.8936, 0.156], ["O", 0.9768, 0.5601, 0.3976], ["Ta", 0.7098, 0.1869, 0.8849], ["Ta", 0.1353, 0.9105, 0.3751], ["Ta", 0.5626, 0.1484, 0.406], ["Ta", 0.9694, 0.6987, 0.9834], ["O", 0.7716, 0.0355, 0.9007], ["O", 0.3901, 0.0786, 0.7343], ["Sc", 0.4263, 0.9113, 0.3485], ["Ta", 0.2425, 0.6306, 0.0346], ["O", 0.3257, 0.7796, 0.0609], ["Sc", 0.2962, 0.0042, 0.5838], ["O", 0.6823, 0.145, 0.2619], ["Sc", 0.4277, 0.4537, 0.9272], ["O", 0.0006, 0.1218, 0.0624], ["O", 0.3772, 0.3251, 0.8083], ["Sc", 0.7665, 0.3102, 0.2685], ["O", 0.6387, 0.4099, 0.1731], ["O", 0.1243, 0.3909, 0.4362], ["Ta", 0.0082, 0.4568, 0.5345], ["O", 0.957, 0.7689, 0.1249], ["O", 0.0004, 0.2615, 0.8604], ["O", 0.8083, 0.7013, 0.325], ["O", 0.2647, 0.5184, 0.9182], ["O", 0.2112, 0.1838, 0.3006], ["O", 0.6171, 0.6852, 0.1914], ["Ta", 0.7338, 0.467, 0.0468], ["O", 0.0797, 0.4528, 0.6929], ["O", 0.696, 0.0662, 0.4827], ["O", 0.9118, 0.0987, 0.5436], ["Ta", 0.4149, 0.2346, 0.6758], ["Ta", 0.9076, 0.7183, 0.4707], ["Sc", 0.2635, 0.2752, 0.1474], ["O", 0.5661, 0.8294, 0.4198], ["O", 0.0531, 0.7721, 0.3811], ["O", 0.0392, 0.0284, 0.7734], ["O", 0.0067, 0.5247, 0.9538], ["O", 0.9905, 0.8058, 0.6018], ["Ta", 0.9681, 0.9698, 0.633]]}, "structure_after_r2scan": {"lattice_angstrom": [[11.717, -0.117, -0.147], [-0.117, 11.164, -0.227], [-0.147, -0.227, 10.995]], "sites_fractional": [["O", 0.5359, 0.5229, 0.3853], ["Sc", 0.413, 0.1613, 0.9463], ["Sc", 0.5185, 0.717, 0.0403], ["Sc", 0.0177, 0.4913, 0.2106], ["O", 0.3056, 0.3936, 0.2693], ["O", 0.2879, 0.8951, 0.4023], ["O", 0.8194, 0.9391, 0.6967], ["Sc", 0.2756, 0.2973, 0.419], ["Sc", 0.6974, 0.8903, 0.5558], ["Ta", 0.2695, 0.9408, 0.0476], ["O", 0.7388, 0.3356, 0.9895], ["O", 0.9202, 0.597, 0.6023], ["Sc", 0.0351, 0.1791, 0.2368], ["Ta", 0.7546, 0.8819, 0.8483], ["O", 0.3016, 0.1809, 0.5617], ["O", 0.1845, 0.9102, 0.1876], ["O", 0.7569, 0.9396, 0.2134], ["O", 0.5821, 0.5268, 0.9606], ["Ta", 0.4531, 0.8845, 0.7841], ["O", 0.8511, 0.4834, 0.8078], ["Ta", 0.0743, 0.1273, 0.9189], ["Sc", 0.7798, 0.2209, 0.5721], ["O", 0.4099, 0.323, 0.059], ["O", 0.4705, 0.7425, 0.8618], ["O", 0.9044, 0.8332, 0.9036], ["O", 0.4012, 0.965, 0.9308], ["O", 0.721, 0.7243, 0.7953], ["O", 0.1618, 0.9755, 0.9314], ["O", 0.497, 0.0454, 0.26], ["Sc", 0.7847, 0.7663, 0.1611], ["O", 0.8155, 0.6343, 0.0222], ["O", 0.0838, 0.3392, 0.1673], ["Ta", 0.6169, 0.996, 0.14], ["O", 0.5625, 0.2311, 0.582], ["O", 0.7636, 0.2271, 0.7474], ["O", 0.3544, 0.8486, 0.656], ["O", 0.4666, 0.0296, 0.4777], ["Sc", 0.6521, 0.6639, 0.3742], ["O", 0.4074, 0.5741, 0.1027], ["O", 0.746, 0.7053, 0.5385], ["O", 0.3245, 0.0937, 0.0984], ["O", 0.1604, 0.5965, 0.1854], ["Ta", 0.9905, 0.4319, 0.8512], ["O", 0.5471, 0.2159, 0.8269], ["O", 0.8949, 0.3522, 0.5494], ["O", 0.6837, 0.308, 0.4279], ["Sc", 0.7662, 0.5918, 0.6881], ["O", 0.2064, 0.216, 0.9516], ["O", 0.4079, 0.3876, 0.5757], ["Sc", 0.4574, 0.4369, 0.2187], ["O", 0.1215, 0.9833, 0.5227], ["O", 0.4719, 0.2803, 0.3657], ["Ta", 0.5517, 0.4029, 0.5042], ["O", 0.8539, 0.8919, 0.4651], ["O", 0.5788, 0.1105, 0.0231], ["O", 0.0041, 0.0119, 0.3086], ["O", 0.6417, 0.4822, 0.6211], ["O", 0.6646, 0.862, 0.0045], ["O", 0.8871, 0.2142, 0.3076], ["Sc", 0.8378, 0.0432, 0.3551], ["O", 0.8436, 0.453, 0.1816], ["O", 0.6059, 0.9175, 0.734], ["O", 0.1338, 0.7329, 0.9717], ["O", 0.5242, 0.8539, 0.1729], ["O", 0.9873, 0.5509, 0.3975], ["Ta", 0.6959, 0.1985, 0.8917], ["Ta", 0.1257, 0.912, 0.3511], ["Ta", 0.564, 0.1436, 0.3969], ["Ta", 0.9738, 0.7124, 0.9933], ["O", 0.7694, 0.0519, 0.9174], ["O", 0.3942, 0.0702, 0.7324], ["Sc", 0.4484, 0.8944, 0.3442], ["Ta", 0.2456, 0.6326, 0.0554], ["O", 0.3399, 0.7806, 0.0609], ["Sc", 0.3023, 0.9954, 0.566], ["O", 0.6754, 0.1418, 0.2534], ["Sc", 0.4145, 0.4499, 0.9353], ["O", 0.0094, 0.1081, 0.0655], ["O", 0.3669, 0.3171, 0.8107], ["Sc", 0.7572, 0.3115, 0.259], ["O", 0.6261, 0.4081, 0.1827], ["O", 0.1347, 0.3762, 0.4738], ["Ta", 0.0139, 0.4551, 0.5427], ["O", 0.9608, 0.776, 0.1435], ["O", 0.9839, 0.2698, 0.8766], ["O", 0.8152, 0.6974, 0.3233], ["O", 0.2552, 0.5127, 0.9349], ["O", 0.202, 0.1796, 0.2957], ["O", 0.6462, 0.6463, 0.1707], ["Ta", 0.7102, 0.4993, 0.067], ["O", 0.0742, 0.4633, 0.7137], ["O", 0.6969, 0.0654, 0.4785], ["O", 0.9097, 0.1083, 0.5335], ["Ta", 0.4216, 0.2303, 0.6771], ["Ta", 0.9164, 0.7146, 0.4733], ["Sc", 0.2485, 0.2702, 0.142], ["O", 0.5809, 0.8146, 0.423], ["O", 0.0504, 0.7726, 0.3793], ["O", 0.0303, 0.0525, 0.758], ["O", 0.0132, 0.5334, 0.9938], ["O", 0.9932, 0.807, 0.607], ["Ta", 0.9709, 0.9769, 0.6155]]}, "run_times": ["r²SCAN and HSE06 on the channel's crystal in our DFT code (8 atoms): 40 s on 16 vCPUs (AMD EPYC).", "melt, quench and vibrations of the glass with PET-MAD, 6 runs (102 atoms): 1,487 to 1,581 s each on 4 vCPUs (AMD EPYC).", "r²SCAN relaxation of the glass in our DFT code, 6 runs (102 atoms): 207 to 460 s each on 16 vCPUs (AMD EPYC).", "levels of the glass in our DFT code, once with HSE06 and twice with dielectric-dependent PBE0, 6 runs (102 atoms): 228 to 411 s each on 16 vCPUs (AMD EPYC).", "melt and quench of the insulator on the channel with PET-MAD, 10 runs (224 atoms): 568 to 1,535 s each on 16 vCPUs (AMD EPYC, Intel Xeon).", "r²SCAN relaxation of the stack in our DFT code, 10 runs (224 atoms): 166 to 635 s each on 16 vCPUs (AMD EPYC, Intel Xeon)."]}